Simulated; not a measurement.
{"formula": "MoSeS", "space_group": "R3m", "property": "point defect", "of": {"defect": "Re on Mo's site"}, "method": {"name": "r²SCAN+rVV10 supercell at one k-point, searched from several starting structures in PBEsol, corrected for its size, and set against HSE06's band edges", "program": "VASP 6.6.1, with our DFT code for the band edges and the permittivity, and pydefect 0.10.1 for the correction", "known_error": "Twenty donors' levels were 0.15 eV from measured ones on average, but the seven deeper than 0.1 eV were 0.4 off and the worst 1.4; formation energies were 0.5 eV off for Schottky and Frenkel pairs, nearly all in halides, and a like calculation of neutral oxygen vacancies was 0.8 eV off."}, "notes": ["Charges from +3 to −1 were calculated, in a supercell of 48 atoms whose images lie 9.8 Å apart. There, at one mean-value k-point, away from Γ, VASP relaxed 15 defect structures with PBEsol, and then, with r²SCAN+rVV10, the best at each charge that the defect held. A relaxation stops, often at its first step in the second functional, once it is predicted to gain under 4 meV more in the first or 8 meV in the second, and that gain is counted. One that runs out of steps may have up to 50 meV left. The size correction (after Kumagai and Oba) uses a static permittivity of 6.6 to 16.0 by axis.", "Where Re has a partly filled d or f shell, its levels are less sure, since r²SCAN misplaces such a shell.", "Only the nearest neighbours are listed, so longer bonds may be left out."], "caution": "Some of these results are doubtful; see the notes after them.", "values": {"host_band_gap_eV": 1.37, "stable_charges": [1, 0], "transition_levels": [{"charges": "+1/0", "above_valence_band_eV": 1.18, "below_conduction_band_eV": 0.19}], "formation_energy_with_fermi_level_at_valence_band_top_eV": {"+1": 0.02, "0": 1.2}, "formation_energy_with_fermi_level_in_mid_gap_eV": 0.7, "growth_for_these_energies": {"favours_the_defect": "most", "chemical_potentials_from_elements_at_0_K_eV": {"Re": -0.23, "Mo": -1.11}, "in_equilibrium_with": ["the phases into which the crystal would decompose, in its place", "solid MoS₂ from the Materials Project", "solid Re₂Se₃S from OQMD"]}, "unpaired_electrons": {"+1": 0, "0": 1}}, "structure": {"cell": {"a": 3.24, "c": 19.014}, "sites": [["Mo", "3a", 0, 0, 0], ["Se", "3a", 0, 0, 0.4223], ["S", "3a", 0, 0, 0.2534]], "relaxed_in": "r²SCAN+rVV10", "starting_structure": "a calculated one from the Open Quantum Materials Database"}, "ground_state": {"method": "r²SCAN+rVV10", "program": "our DFT code", "energy_above_hull_meV_per_atom": 7, "magnetic_order": "none"}, "notes_on_the_results": {"notes": ["Aligned by the mean electrostatic potential, HSE06's valence-band top lies 0.24 eV below r²SCAN+rVV10's, and its conduction-band bottom 0.19 eV above r²SCAN+rVV10's, whose gap is 0.94 eV with the supercell's settings. Unless it is said below, a deep level stays put while those edges move, so its depth changes by that edge's shift.", "At a charge of 0 the electron has a wide orbital made of the band's own states, so that electron's energy is counted from the conduction-band bottom, and moves with it from r²SCAN to HSE06.", "At a charge of +1, it has 3 S at 2.39 Å and 3 Se at 2.51 Å, where Mo had 3 S at 2.41 Å and 3 Se at 2.52 Å. At a charge of 0, with one unpaired electron, it has 3 S at 2.39 Å and 3 Se at 2.52 Å, where Mo had 3 S at 2.41 Å and 3 Se at 2.52 Å.", "These energies put the crystal 7 meV per atom above its competing phases of other formulas, which is within the functional's error, so it is taken as level with them, which narrows the chemical potentials' range or fixes them.", "The following capture's numbers are only for information, and aren't settled, since a carrier has a wide orbital, which so small a cell confines. At a charge of 0 the defect can capture a hole from the valence-band top, which frees 1.18 eV. The atoms then move, by 0.7 amu^½ Å in mass-weighted distance, and give 0.04 eV to phonons, so the emission peaks at 1.14 eV. They relax too little within the cell for the phonons' energy to be told from noise, but by a classical estimate the band is 0.11 eV wide at half its height at 300 K. As it came, that energy is 30 meV, for a Huang–Rhys factor of 1.4, which is only for information. The two states' parabolas cross 7.9 eV up, which is the classical barrier to capture without light. Any error in HSE06's gap passes into these energies.", "With the Fermi level at the valence-band top, the formation energy is 2.60 eV at a charge of −1. By these runs that charge is never stable, and in a larger cell the defect may not keep it.", "The remaining notes are on the crystal's structure and ground state.", "At its size, the gap in r²SCAN+rVV10 is typically 20 to 40% too narrow, by our tests, and can be under half the real one."]}, "run_times": {"this_property": ["Our DFT code, r²SCAN single point, 2 runs (3 atoms): 4 s (196 k-points) and 4 s (722 k-points) on 4 vCPUs (AMD EPYC).", "Our DFT code, r²SCAN single point with band energies, 3 runs (3 atoms): from 3 s (196 k-points, bands at 37 k-points) to 7 s (432 k-points, bands at 4 k-points) on 4 vCPUs (AMD EPYC), summing to 15 s.", "Our DFT code, HSE06 single point with band energies (3 atoms, 432 k-points, bands at 3 k-points): 31 s on 16 vCPUs (AMD EPYC).", "Our DFT code, r²SCAN DFPT Γ-point phonons, permittivity and Born charges with their ground state (3 atoms, 338 k-points, further k-points of its own for the field's response): 37 s on 4 vCPUs (AMD EPYC).", "pydefect, finite-size charge corrections, 17 runs: 2 to 4 s each on 4 vCPUs, summing to 42 s.", "Its runs, timed or not, include those on the perfect crystal, and any on an element, but not those behind its hull of competing phases."]}}